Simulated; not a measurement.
{"formula": "K3Er2ScSe6", "space_group": "C2/m", "property": "band gap", "method": {"name": "HSE06, without phonons or spin–orbit coupling", "program": "our DFT code", "known_error": "In our tests on six semiconductors with 4f electrons in the core, HSE06's gap was narrower than the measured one, mostly an edge of absorption, by 0.35 eV on average and by up to 0.6."}, "notes": ["HSE06's band edges were sought on its k-mesh, at points where the ground state's bands lie at or near their edges, and where its own levels pointed to a narrower gap. So a place that symmetry doesn't fix is usually taken from those bands, and is only rough.", "Real 4f levels can lie within the gap, and absorb light below it.", "Coordinates of k are in the reciprocal axes of the conventional cell.", "The remaining notes are on the crystal's structure and ground state.", "Er is calculated as trivalent, with its 4f electrons held in the core, so their moment and levels are left out. Its PAW file is pslibrary's, regenerated with an added f projector that was set by agreement with VASP."], "structure": {"cell": {"a": 7.066, "b": 12.238, "c": 7.897, "beta": 107.37}, "sites": [["K", "2a", 0, 0, 0], ["K", "4g", 0, 0.3312, 0], ["Er", "4h", 0, 0.1664, 0.5], ["Sc", "2d", 0, 0.5, 0.5], ["Se", "4i", 0.2436, 0, 0.7034], ["Se", "8j", 0.2297, 0.3378, 0.7027]], "relaxed_in": "r²SCAN+rVV10", "starting_structure": "a calculated one from the Alexandria database"}, "values": {"band_gap_eV": 2.56, "gap_type": "indirect", "valence_top_at": "Γ", "conduction_bottom_at": "zone-boundary point k = (0, 1, 0)", "least_direct_gap_eV": 3.18, "least_direct_gap_at": "near k = (0, 0.89, 0)"}, "ground_state": {"method": "r²SCAN+rVV10", "program": "our DFT code", "energy_above_hull_meV_per_atom": 4, "band_gap_eV": 2.03, "magnetic_order_without_4f_moments": "none"}, "run_times": {"this_property": ["Our DFT code, HSE06 single point with band energies (12 atoms, 30 k-points, bands at 5 k-points): 3.3 min on 16 vCPUs (Intel Xeon)."]}}